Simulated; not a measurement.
{"formula": "CsCu2I3", "space_group": "Cmcm", "property": "phonon spectrum", "method": {"name": "harmonic phonons by finite displacements in r²SCAN+rVV10", "program": "Our DFT code for the forces and phonopy 4.13 for the interpolation, with our own scripts for the force constants and sums", "known_error": "In our tests of r²SCAN, 11 of 136 crystals with a measured structure had an imaginary mode, and in 7 crystals whose lowest mode was at 20i to 73i cm⁻¹, VASP's lay within 9 cm⁻¹ of it."}, "notes": ["The force constants are from frozen waves at 6 distinct wavevectors, on a superlattice that is at least 12 Å across.", "The LO–TO splitting is from Born charges and ε∞ found by perturbation theory in our DFT code with r²SCAN.", "The optical frequencies at Γ are without the shift of the longitudinal modes.", "The zone's boundary is listed only where a wave doubles the cell.", "The dispersion's lines are in the reciprocal axes of the conventional cell, and run from Γ up to the wave that doubles the primitive cell. A point with * is interpolated, which is least sure for the lowest branches, and can make a real mode imaginary. At ζ = 0 the longitudinal modes have their shift for that direction.", "A negative frequency is an imaginary one.", "Wavevectors q are in the reciprocal axes of the conventional cell. After ≡ comes the shortest equivalent one.", "The values leave out spin–orbit coupling.", "The remaining notes are on the crystal's structure and ground state.", "r²SCAN binds monovalent Cu in halides too weakly against divalent Cu and the metal, by 0.3 to 0.5 eV for each Cu atom in our tests against measurement. So it makes the real CuCl, CuBr and CuI unstable, and halides with less Cu too stable.", "r²SCAN+rVV10 puts Cu's and Ag's filled d levels too high, so such a compound's gap is typically 1 to 2 eV too narrow, and can close."], "caution": "Some of these results are doubtful; see the notes after them.", "values": {"has_imaginary_modes": true, "most_imaginary_frequency_cm-1": -40, "most_imaginary_at": "q = (1, 0, 0) ≡ (0, 1, 0)", "highest_frequency_cm-1": 158, "optical_frequencies_at_gamma_cm-1": [-34, -31, 13, 32, 35, 42, 45, 48, 49, 50, 52, 53, 56, 57, 65, 67, 70, 71, 93, 101, 109, 111, 115, 117, 127, 129, 130, 135, 139, 142, 144, 152, 157], "highest_longitudinal_frequency_at_gamma_cm-1": 158, "frequencies_at_zone_boundary_cm-1": {"q = (1, 0, 0) ≡ (0, 1, 0)": [-40, -39, 19, 20, 28, 29, 39, 42, 43, 44, 45, 46, 51, 53, 58, 59, 60, 68, 68, 75, 79, 93, 102, 108, 112, 113, 117, 123, 127, 130, 136, 140, 142, 150, 155, 157], "q = (1/2, 1/2, 0)": [-37, -35, 17, 22, 27, 31, 31, 35, 38, 41, 45, 49, 50, 55, 55, 56, 61, 66, 69, 72, 75, 93, 103, 108, 112, 113, 117, 125, 128, 130, 136, 140, 145, 146, 155, 155], "q = (1, 0, 1/2)": [-15, -15, -14, -14, 27, 27, 40, 40, 43, 43, 50, 50, 50, 50, 52, 52, 66, 66, 73, 73, 78, 78, 107, 107, 108, 108, 124, 124, 136, 136, 139, 139, 140, 140, 156, 156], "q = (1/2, 1/2, 1/2)": [-11, -11, 18, 18, 25, 25, 30, 30, 39, 39, 42, 42, 50, 50, 52, 52, 68, 68, 73, 73, 77, 77, 107, 107, 109, 109, 124, 124, 136, 136, 139, 139, 142, 142, 154, 154], "q = (0, 0, 1/2)": [6, 6, 10, 10, 28, 28, 32, 32, 34, 34, 40, 40, 49, 49, 53, 53, 64, 64, 74, 74, 74, 74, 106, 106, 112, 112, 124, 124, 136, 136, 139, 139, 145, 145, 152, 152]}, "dispersion_cm-1": {"(ζ, 0, 0)": {"ζ = 0": [-34, -31, 0, 0, 0, 13, 32, 35, 43, 45, 48, 49, 50, 52, 53, 57, 65, 66, 67, 70, 71, 93, 105, 109, 111, 115, 117, 127, 130, 135, 135, 139, 142, 144, 152, 157], "ζ = 1/2*": [-38, -36, 21, 26, 26, 31, 34, 34, 36, 40, 43, 49, 52, 54, 54, 57, 62, 67, 68, 73, 75, 93, 103, 108, 112, 114, 117, 126, 127, 133, 136, 140, 142, 147, 155, 156], "ζ = 1": [-40, -39, 19, 20, 28, 29, 39, 42, 43, 44, 45, 46, 51, 53, 58, 59, 60, 68, 68, 75, 79, 93, 102, 108, 112, 113, 117, 123, 127, 130, 136, 140, 142, 150, 155, 157]}, "(0, ζ, 0)": {"ζ = 0": [-34, -31, 0, 0, 0, 13, 32, 42, 42, 45, 49, 50, 52, 53, 54, 56, 57, 65, 67, 70, 71, 93, 101, 109, 111, 115, 117, 127, 129, 130, 135, 139, 144, 151, 152, 158], "ζ = 1/2*": [-37, -36, 13, 16, 23, 25, 31, 36, 45, 45, 49, 50, 52, 53, 55, 57, 58, 66, 67, 74, 74, 93, 102, 109, 111, 114, 117, 126, 126, 130, 136, 139, 143, 151, 153, 157], "ζ = 1": [-40, -39, 19, 20, 28, 29, 39, 42, 43, 44, 45, 46, 51, 53, 58, 59, 60, 68, 68, 75, 79, 93, 102, 108, 112, 113, 117, 123, 127, 130, 136, 140, 142, 150, 155, 157]}, "(0, 0, ζ)": {"ζ = 0": [-34, -31, 0, 0, 0, 13, 32, 35, 42, 45, 48, 49, 50, 52, 53, 56, 57, 67, 68, 70, 71, 93, 101, 111, 115, 117, 127, 128, 129, 130, 136, 139, 142, 144, 152, 157], "ζ = 1/4*": [-27, -21, 15, 21, 23, 25, 30, 30, 32, 40, 41, 44, 45, 50, 56, 59, 61, 61, 69, 73, 74, 84, 105, 109, 113, 119, 120, 127, 132, 136, 137, 139, 143, 145, 152, 156], "ζ = 1/2": [6, 6, 10, 10, 28, 28, 32, 32, 34, 34, 40, 40, 49, 49, 53, 53, 64, 64, 74, 74, 74, 74, 106, 106, 112, 112, 124, 124, 136, 136, 139, 139, 145, 145, 152, 152]}}, "density_of_states": {"bin_width_cm-1": 10, "percent_of_modes": [1, 3, 7, 9, 10, 10, 7, 8, 1, 1, 6, 6, 5, 10, 6, 6], "percent_imaginary": 5.7}, "mean_frequency_cm-1": null, "zero_point_energy_meV_per_atom": null, "vibrational_entropy_J_per_K_mol_atoms": null, "isochoric_heat_capacity_J_per_K_mol_atoms": null}, "structure": {"cell": {"a": 10.077, "b": 13.066, "c": 6.178}, "sites": [["Cs", "4c", 0, 0.1625, 0.25], ["Cu", "8e", 0.3709, 0, 0], ["I", "4c", 0, 0.63, 0.25], ["I", "8g", 0.2219, 0.8846, 0.25]], "relaxed_in": "r²SCAN+rVV10", "starting_structure": "a measured one from the Crystallography Open Database"}, "ground_state": {"method": "r²SCAN+rVV10", "program": "our DFT code", "energy_above_hull_meV_per_atom": 6, "magnetic_order": "none"}, "notes_on_the_results": {"notes": ["There are imaginary modes at 5 of the 6 wavevectors that were calculated. The lowest calculated mode is 40i cm⁻¹ at the zone-boundary point q = (1, 0, 0) ≡ (0, 1, 0). It has 54% of its kinetic energy on Cu and 46% on I. Cu moves furthest. So the crystal would distort at 0 K, unless zero-point motion prevents it. Heat can make such a structure stable, which harmonic phonons can't show.", "The sums over the modes don't count as values, since they need every mode to be real. With every imaginary mode, which is 5.7% of all, taken as a real one of the same size, the sums over the zone give a mean frequency of 79 cm⁻¹, a zero-point energy of 14.7 meV per atom, and at 298 K an entropy of 54.3 and a heat capacity of 24.6 J/(K·mol of atoms). The lowest gap in the spectrum runs from 93 to 101 cm⁻¹."]}, "run_times": {"this_property": ["Our DFT code, r²SCAN+rVV10 single point (12 atoms, 64 k-points): 19 s on 4 vCPUs (AMD EPYC).", "Our DFT code, r²SCAN+rVV10 single point, 48 runs: from 12 s (12 atoms, 64 k-points) to 46 s (24 atoms, 32 k-points) on 16 vCPUs, summing to 23 min.", "Our DFT code, r²SCAN DFPT permittivity and Born charges with their ground state (12 atoms, 48 k-points, further k-points of its own for the field's response): 24 s on 16 vCPUs (AMD EPYC).", "phonopy, phonon spectrum and thermal properties from given force constants (12 atoms): 3 s on 4 vCPUs (AMD EPYC).", "phonopy, phonon density of states from given force constants (12 atoms): 2 s on 4 vCPUs (AMD EPYC).", "phonopy, phonon dispersion from given force constants (12 atoms): 2 s on 4 vCPUs (AMD EPYC).", "Together these used 6.1 vCPU-hours."]}}